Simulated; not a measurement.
{"series": "Capture at the levels of Cr_In in zinc-blende InP", "what_changes": "the charge", "about": "These values are gathered from the members' own records, and the series may have further members that aren't given here. A pair of members is compared in the methods that have both. The methods disagree on it if two put it in opposite orders, each by more than any stated margin, and it's otherwise too close to tell if one is within that margin. Signs are counted likewise. A percentage is null where the mean size is within the margin. Agreement between methods doesn't show that they're right.", "quantities": [{"quantity": "the level above the valence band, in eV", "methods_and_checks": ["DFT, in supercells of 120 to 224 sites, with the screened hybrid HSE06, r²SCAN with 1/ε∞ of exact exchange (DD-r²SCAN), the middle-range hybrid HISS and plain r²SCAN. Each has its own band edges and its own curves, along the line between the two charges' minima. A small v is a vacancy. HSE06's levels passed their lab check, missing 55 measured ones, mostly in Si, Ge and GaN, by 0.13 eV on average (10% of the gap), while HISS's and r²SCAN's failed it. HSE06's differences within a host missed by 0.14 eV, nearly their own mean size, its only three in oxides were about 0.4 eV too shallow, and no gate oxide or silicon nitride was checked."], "members": [{"member": "(+1/0)", "note": "Its own record has further notes.", "HSE06": 0.2, "DD-r²SCAN": 0.33, "HISS": 0.11, "r²SCAN": 0.3}, {"member": "(0/-1)", "HSE06": 0.79, "DD-r²SCAN": 0.94, "HISS": 0.68, "r²SCAN": 0.85}], "agreement": {"margin": 0.03, "all methods": {"on_each_member's_sign": {"agree": 2, "disagree": 0}, "on_each_pair's_order": {"disagree": 0}}, "DD-r²SCAN against HSE06": {"on_each_member's_sign": {"agree": 2, "disagree": 0}, "on_each_pair's_order": {"disagree": 0}, "mean_difference": 0.14, "mean_absolute_difference_as_percent_of_the_mean_size": 28.3, "mean_absolute_difference_in_changes_between_members_as_percent_of_their_mean_size": 3.4}, "HISS against HSE06": {"on_each_member's_sign": {"agree": 2, "disagree": 0}, "on_each_pair's_order": {"disagree": 0}, "mean_difference": -0.1, "mean_absolute_difference_as_percent_of_the_mean_size": 20.2, "mean_absolute_difference_in_changes_between_members_as_percent_of_their_mean_size": 3.4}, "r²SCAN against HSE06": {"on_each_member's_sign": {"agree": 2, "disagree": 0}, "on_each_pair's_order": {"disagree": 0}, "mean_difference": 0.08, "mean_absolute_difference_as_percent_of_the_mean_size": 16.2, "mean_absolute_difference_in_changes_between_members_as_percent_of_their_mean_size": 6.8}}}, {"quantity": "the mean of the two charges' relaxation energies, in eV", "methods_and_checks": ["DFT, in supercells of 120 to 224 sites, with the screened hybrid HSE06, r²SCAN with 1/ε∞ of exact exchange (DD-r²SCAN), the middle-range hybrid HISS and plain r²SCAN. Each has its own band edges and its own curves, along the line between the two charges' minima. A small v is a vacancy. These missed their lab check: 20 in HSE06, mostly in GaN, were too large by 0.17 eV on average (53% of their mean), as an offset and not a factor, though changes within a host were good to 28%."], "members": [{"member": "(+1/0)", "note": "Its own record has further notes.", "DD-r²SCAN": 0.2}, {"member": "(0/-1)", "HISS": 0.22, "r²SCAN": 0.16}]}, {"quantity": "the classical barrier to capturing an electron, in eV, where the level is in the gap and the curves give one under 2.5", "methods_and_checks": ["DFT, in supercells of 120 to 224 sites, with the screened hybrid HSE06, r²SCAN with 1/ε∞ of exact exchange (DD-r²SCAN), the middle-range hybrid HISS and plain r²SCAN. Each has its own band edges and its own curves, along the line between the two charges' minima. A small v is a vacancy. These missed their lab check: half of 16 in HSE06 were 0.12 to 2.3 eV where the measured activation energy is under 0.09, so a high one doesn't show that the real capture is slow."], "members": [{"member": "(+1/0)", "note": "Its own record has further notes. HSE06's, DD-r²SCAN's, HISS's and r²SCAN's rest on an extended curve."}, {"member": "(0/-1)", "note": "HSE06's, DD-r²SCAN's, HISS's and r²SCAN's rest on an extended curve.", "r²SCAN": 0.0}]}, {"quantity": "the classical barrier to capturing a hole, in eV, where the level is in the gap and the curves give one under 2.5", "methods_and_checks": ["DFT, in supercells of 120 to 224 sites, with the screened hybrid HSE06, r²SCAN with 1/ε∞ of exact exchange (DD-r²SCAN), the middle-range hybrid HISS and plain r²SCAN. Each has its own band edges and its own curves, along the line between the two charges' minima. A small v is a vacancy. These missed their lab check: half of 16 in HSE06 were 0.12 to 2.3 eV where the measured activation energy is under 0.09, so a high one doesn't show that the real capture is slow."], "members": [{"member": "(+1/0)", "note": "Its own record has further notes.", "HSE06": 0.0, "DD-r²SCAN": 0.04, "HISS": 0.01, "r²SCAN": 0.03}, {"member": "(0/-1)", "note": "HSE06's, DD-r²SCAN's, HISS's and r²SCAN's rest on an extended curve."}]}]}